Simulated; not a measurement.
{"formula": "InCrSe3", "space_group": "Pnma", "property": "orbital make-up of the electronic states", "method": {"name": "r²SCAN+rVV10, with Löwdin's projections of the states", "program": "our DFT code", "known_error": "In our tests on 61 crystals, our DFT code and VASP agreed within 0.05 eV on a centre and 1 point on a share nine times in ten, but another choice of orbitals often changes a share by 10 to 60% of itself, and typically moves a centre by 0.1 eV, or by 0.3 for an early metal's d and 0.7 for a metal's p."}, "notes": ["Our DFT code projects the states on free atoms' orbitals, made orthogonal by Löwdin's method, and our own script averages over energy, so counts and shares are approximate.", "A shell's centre is the mean energy of the middle 80% of its filled states, over all its element's atoms, and its marks are the means around their 10% and 90% points. Its count includes its share of the bonds, so a formally empty shell has one too.", "Energies are from the valence-band top, and states are counted down to −17 eV. A shell may have gaps between its marks, so its centre is a mean and needn't be a level. Weight in a distant band can pull a mark far out, and the centre too.", "The shares of the highest filled and the lowest empty state are means over any states that are degenerate with them. Those within 0.3 eV can differ, since a flatter band nearby can outweigh that state.", "The rest of the states lies in shells that aren't named, such as most elements' outer s, or in no orbital, as between the atoms. Most metals' empty p shells aren't projected on, so their neighbours' counts and shares take in part of that weight.", "These states are calculated without spin–orbit coupling, which would split In 5p and Se 4p.", "The remaining notes are on the crystal's structure and ground state.", "Without a U, the gap in r²SCAN+rVV10 of a compound with moments on an open d shell can be several times too narrow.", "r²SCAN+rVV10 can choose the wrong magnetic order, or give one to a crystal that really has none."], "structure": {"cell": {"a": 10.581, "b": 3.862, "c": 12.696}, "sites": [["In", "4c", 0.2238, 0.25, 0.1985], ["Cr", "4c", 0.4099, 0.25, 0.8911], ["Se", "4c", 0.2514, 0.25, 0.4004], ["Se", "4c", 0.4359, 0.25, 0.6861], ["Se", "4c", 0.4304, 0.25, 0.0911]], "relaxed_in": "r²SCAN+rVV10", "starting_structure": "a calculated one from the Alexandria database"}, "values": {"filled_shells": {"In 5s": {"electrons_per_atom": 1.0, "centre_eV": -6.09, "lower_mark_eV": -12.9, "upper_mark_eV": -2.8}, "In 5p": {"electrons_per_atom": 1.6, "centre_eV": null, "lower_mark_eV": null, "upper_mark_eV": -1.4}, "Cr 3d": {"electrons_per_atom": 4.7, "centre_eV": -1.91, "lower_mark_eV": -4.2, "upper_mark_eV": -0.8}, "Se 4p": {"electrons_per_atom": 4.5, "centre_eV": -2.39, "lower_mark_eV": -4.8, "upper_mark_eV": -0.7}}, "shares_within_0.3_eV_of_the_valence_band_top_percent": {"Se 4p": 86, "Cr 3d": 9, "In 5p": 1, "the rest": 3}, "shares_within_0.3_eV_of_the_conduction_band_bottom_percent": {"Cr 3d": 52, "Se 4p": 29, "In 5s": 6, "In 5p": 4, "the rest": 10}, "shares_of_the_highest_filled_state_percent": {"Se 4p": 92, "Cr 3d": 2, "In 5p": 2, "In 5s": 1, "the rest": 3}, "shares_of_the_lowest_empty_state_percent": {"Cr 3d": 55, "Se 4p": 24, "In 5s": 5, "In 5p": 4, "the rest": 11}}, "ground_state": {"method": "r²SCAN+rVV10", "program": "our DFT code", "energy_above_hull_meV_per_atom": 31, "magnetic_order": "antiferromagnetic"}, "notes_on_the_results": {"notes": ["Part of In 5p lies far down, among the s bands, which pull its lower mark down to −12.8 eV, and can pull its centre too, which comes out at −5.53 eV, so neither is given as a value."]}, "run_times": {"this_property": ["Our DFT code, r²SCAN+rVV10 single point with density of states (20 atoms, 63 k-points, 420-point k-mesh for the density of states, spin-polarised): 2.8 min on 16 vCPUs (AMD EPYC)."]}}